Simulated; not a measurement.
{"formula": "Li2B2O4(OH)4", "space_group": "P2_1/c", "property": "large polarons", "method": {"name": "r²SCAN+rVV10, by Fröhlich's model and Feynman's solution of it, from the band masses, the Born charges and the vibrations at Γ, with the response to a field in r²SCAN", "program": "dft", "known_error": "In our tests on six simple semiconductors and halides, the electrons' coupling lay within 20% of the value that follows from measurements in five (listed by Devreese, arXiv:cond-mat/0004497) and was half of it in CuCl (whose measured phonon we took from memory), and holes, edges of d or f bands and compounds of Pb, Bi or Po weren't tested."}, "notes": ["Masses are in electron masses, at the polar phonons' energy from each band edge, and α is the Fröhlich coupling. The model leaves out short-range forces, which can trap a carrier whatever its α.", "Here k is in the reciprocal vectors of the cell that is given.", "The remaining notes are on the crystal's structure and ground state.", "The gap in r²SCAN+rVV10 is typically 20 to 30% too narrow, by our tests."], "structure": {"cell": {"a": 6.954, "b": 7.775, "c": 4.987, "beta": 98.92}, "sites": [["Li", "4e", 0.0971, 0.1744, 0.0623], ["H", "4e", 0.3439, 0.7207, 0.2603], ["H", "4e", 0.3963, 0.1339, 0.4149], ["B", "4e", 0.2004, 0.5332, 0.0287], ["O", "4e", 0.0528, 0.6235, 0.8231], ["O", "4e", 0.1046, -0.0006, 0.7719], ["O", "4e", 0.2557, 0.127, 0.415], ["O", "4e", 0.3565, 0.6537, 0.0985]], "relaxed_in": "r²SCAN+rVV10", "starting_structure": "a measured one from the Crystallography Open Database"}, "values": {"electron_frohlich_coupling": 3.11, "electron_polaron_binding_meV": 278, "electron_polaron_mass_m_e": 2.9, "hole_frohlich_coupling": null, "hole_polaron_binding_meV": null, "hole_polaron_mass_m_e": null, "mean_longitudinal_polar_phonon_meV": 85}, "ground_state": {"method": "r²SCAN+rVV10", "program": "dft", "energy_above_hull_meV_per_atom": 97, "magnetic_order": "none"}, "notes_on_the_results": {"notes": ["ε∞ is 2.38 and ε₀ is 4.42, and 1/ε∞ − 1/ε₀, as a mean over directions, is 0.195. The longitudinal polar modes that screen most lie between 32 and 164 meV. One mean stands for them only roughly.", "Electrons, at the zone-boundary point k = (0.5, 0, 0): the conductivity mass is 1.4, and α uses ⟨√m⟩² = 1.4. Summed over the polar modes, α is 3.11, and with a mean phonon of 86 meV the length √(ħ/2mω) is 5.6 Å. That is only a few atomic spacings, so the model's values are rough, and the carrier may well trap itself and hop. The polaron is bound by 278 meV, and its mass is 2.9. By direction and band, the masses run from about 0.90 to 2.7 or more, so one mass stands for them only roughly.", "Holes, at Γ: the conductivity mass is 5.4, and α uses ⟨√m⟩² = 5.7. Summed over the polar modes, α is 6.16, and with a mean phonon of 86 meV the length √(ħ/2mω) is 2.8 Å. The polaron is bound by 593 meV, and its mass is 72. With the band's anisotropy, the coupling adds to the polaron's mass, to first order, as α = 7.92 would in a round band. By direction and band, the masses run from about 1.4 to 23 or more, so one mass stands for them only roughly. The polaron's binding and mass are unsure, since so strongly coupled a carrier may well trap itself and hop, which a large polaron's model doesn't describe. Many carriers would lie further from the edge than the band was followed, so the conductivity mass and the polaron's mass are rough. None of these numbers for the holes counts as a value, since in r²SCAN+rVV10 another valley at a point near k = (0.32, 0, 0), or a flat stretch of the band, lies within 0.05 eV of their edge, and the model leaves that out.", "Each band within 0.12 eV of an edge is calculated out to 0.4 Å⁻¹ from it, and interpolated smoothly between the calculated directions. The conductivity mass is from the carriers' mean squared speed in those bands, by Boltzmann's weights. Their kT is set to two fifths of the phonons' energy, so that a parabolic band's current would be carried at that energy.", "For the coupling and the range of masses, a band is taken as a parabola in each direction, which understates α and the polaron's mass where it flattens further out. Where it doesn't reach the phonons' energy, the parabola is fitted where it comes nearest to that, and is rough. In the coupling, a split-off band counts by its Boltzmann factor at 300 K, or is left out if it's over 0.04 eV away and flat in some direction. A polaron's mass is the conductivity mass times the factor that Feynman's whole solution gives for the ellipsoid that best fits its band."]}, "run_times": {"this_property": ["r²SCAN+rVV10 finite-difference Γ-point phonons with their ground state (32 atoms, 45 k-points): 4.7 min on 16 vCPUs (Intel Xeon).", "r²SCAN DFPT permittivity and Born charges with their ground state (32 atoms, 45 k-points, further k-points of its own for the field's response): 3 s on one H100 GPU.", "r²SCAN+rVV10 single point with band energies, 4 runs (32 atoms, 45 k-points): from 9 s (bands at 10 k-points) to 15 s (bands at 105 k-points) on 16 vCPUs, summing to 43 s.", "Together these used 86 vCPU-minutes and 3 s of an H100."]}}